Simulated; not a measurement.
{"material": "amorphous SiO₂/largely crystalline HfO₂ with an oxide layer of 50% Lu and 50% Nb", "family": "dipole layers between amorphous silica and largely crystalline hafnia", "design": {"dopant": "Nb", "codopant": "Lu", "share": 50}, "added_cations_1e14_per_cm2": {"Lu": 3.63, "Nb": 3.63}, "method": "Learned potentials made this structure. NEP89 quenched the two films, and PET-MAD relaxed them, and then, with every mass set to 25 u, melted the middle of the stack at 5000 K, held it at 3200 K for 4.5 ps, cooled it to 1400 K in 9 ps and then to 100 K, and relaxed it. r²SCAN at 500 eV (PAW, Γ point, dipole correction) then relaxed it for up to 12 steps, towards 0.12 eV/Å. Atoms tagged 0 stayed where the potentials put them, and those tagged 2 moved as one body. The undoped stacks' and crystalline oxides' values were calculated beforehand in the DFT code, with the same PAW files. A threshold shift is the vacuum step of a blank, which is the same stack with a layer of HfO₂, less this stack's.", "check_against_measurements": "This method missed its check: for six elements, differences between mean shifts were 0.32 V off, where 0.25 was allowed and predicting no change gives 0.44. That supports a large change's direction, and not its size. The other quantities are unchecked. No measured shift was compared for Lu. No measured shift was compared for Nb.", "limits": "There is no silicon channel, gate metal or fixed charge, and the layer was put at the interface by hand. The potentials have no explicit long-range electrostatics. PET-MAD's energies favour large dipoles more than r²SCAN's do, so it probably exaggerates differences between layers. The slab's free faces can set its gap. The melt's height is fixed by an assumed volume for each oxide, which the added thickness mostly repeats.", "note": "This is one small glass. Its step scatters from glass to glass by 0.6 to 1.2 V, depending on the layer, so only the mean of many is a prediction. A state's shares are as the DFT code divides it among the atoms, and another division would give other shares.", "zero_of_the_shifts": "The blank only adds HfO₂ to HfO₂, which should shift nothing, yet its vacuum step lies 0.26 ± 0.05 V from that of the stack with no layer, for an unknown cause. So the zero of these shifts is unsure by about that much, and those from the blank were mostly more negative than the measured ones.", "threshold_shift_of_all_cells_V": {"mean": 0.104, "standard_error": 0.074, "cells": 128, "mean_from_the_stack_with_no_layer": 0.369}, "r2SCAN": {"vacuum_step_hafnia_less_silica_eV": -1.063, "slab_gap_eV": 3.0, "highest_filled_state_shares": {"Si": 0.0, "O": 0.95, "Hf": 0.05, "Lu": 0.0, "Nb": 0.0}, "lowest_empty_state_shares": {"Si": 0.0, "O": 0.32, "Hf": 0.07, "Lu": 0.0, "Nb": 0.61}, "threshold_shift_V": -1.029, "largest_force_left_eV_per_angstrom": 0.114, "dopants": {"Lu": {"effective_coordination_number": 5.83, "oxygen_bond_angstrom": 2.258, "share_of_its_oxygens_on_Si": 0.35, "share_of_its_oxygens_on_Hf": 0.65}, "Nb": {"effective_coordination_number": 4.77, "oxygen_bond_angstrom": 1.926, "share_of_its_oxygens_on_Si": 0.14, "share_of_its_oxygens_on_Hf": 0.71}}, "Si_O_Si_bridges": 43, "oxygens_on_one_Si": 10, "O_O_bonds": 0}, "structure_from_the_learned_potentials": {"cell_angstrom": [10.5, 10.5, 30.0], "elements": "Si O Si Si Si O O O O Si O O Si O O O O O Si O O Si O O Si Si O Si O Si O O O O Si O O Si O Si O O O Si Si O Si Si Si O Si O O O Si O O O O O O O O Si O O O O O Si O O O Hf Hf Hf Hf Hf Hf O Hf O Hf O O O O O Hf Hf O O O O Hf O O O Hf O O O O O Hf O O O O Hf Hf Hf Hf O O O O O O O O Hf O Hf O O O Hf O O O O Hf O O O O Hf O Hf O O Hf O O O O O O O O Lu Lu Lu Lu O O Nb O O Nb Nb O Nb O O O O", "tags": "111101100011101111100011001001100010010001111001001111000110010000110111121221211111212122211222211112121211212212112211112112211122112222221222111111111111111111111111", "positions_angstrom": [[8.944, 8.675, 12.043], [10.484, 8.944, 12.626], [5.375, 8.676, 11.407], [2.128, 7.061, 9.753], [8.864, 7.868, 6.647], [8.148, 9.993, 11.602], [1.215, 5.73, 10.061], [5.533, 2.681, 6.985], [7.373, 4.471, 6.345], [2.384, 2.802, 9.2], [2.477, 10.102, 12.679], [9.388, 4.34, 10.552], [4.661, 3.456, 13.9], [10.433, 10.126, 8.875], [4.395, 9.707, 10.575], [8.707, 1.37, 10.016], [9.057, 7.765, 10.707], [3.431, 1.751, 10.014], [7.804, 7.493, 9.683], [9.747, 3.645, 5.696], [7.304, 3.575, 8.789], [9.928, 2.061, 6.076], [4.781, 3.841, 15.477], [2.016, 7.992, 11.081], [4.35, 5.27, 9.104], [6.373, 3.944, 7.495], [4.893, 7.201, 11.913], [0.784, 9.171, 7.863], [3.167, 4.187, 8.985], [2.046, 4.539, 13.203], [0.788, 4.227, 12.262], [6.188, 0.344, 5.966], [8.029, 0.079, 7.811], [1.421, 7.861, 8.549], [0.494, 4.41, 10.695], [2.064, 2.247, 7.737], [4.922, 0.519, 8.318], [4.585, 5.626, 11.982], [10.311, 8.581, 6.726], [8.949, 4.845, 6.477], [3.718, 6.763, 9.184], [0.643, 10.126, 15.239], [9.497, 4.931, 16.853], [8.431, 4.633, 9.302], [4.685, 0.678, 9.901], [1.906, 10.106, 7.18], [2.13, 1.106, 6.604], [7.639, 0.98, 11.176], [5.07, 1.144, 6.818], [5.334, 5.141, 7.836], [2.981, 7.811, 14.989], [2.384, 7.05, 16.31], [6.11, 1.108, 10.607], [7.536, 5.911, 9.716], [7.746, 10.481, 6.205], [3.649, 1.097, 6.02], [9.071, 6.394, 5.972], [5.0, 4.973, 10.559], [2.999, 5.549, 12.347], [9.815, 1.931, 7.705], [0.899, 1.515, 5.605], [4.389, 7.048, 14.786], [9.45, 4.824, 8.034], [9.256, 0.728, 8.644], [8.181, 7.773, 8.132], [7.981, 8.925, 5.766], [1.927, 7.778, 13.759], [5.621, 9.373, 12.875], [8.751, 1.072, 5.488], [1.662, 8.768, 12.462], [6.544, 8.305, 10.298], [1.044, 3.05, 10.009], [7.53, 6.265, 18.499], [7.08, 9.157, 24.082], [3.582, 5.419, 20.337], [8.83, 6.573, 22.984], [5.327, 1.321, 22.981], [5.484, 2.467, 19.391], [5.328, 6.571, 22.985], [1.915, 4.17, 19.99], [6.93, 5.369, 20.272], [3.269, 9.35, 15.477], [1.43, 2.345, 19.322], [10.022, 3.431, 19.728], [1.827, 10.452, 24.452], [7.354, 3.476, 18.963], [0.083, 5.164, 22.504], [5.306, 1.095, 20.817], [0.079, 9.16, 24.083], [1.828, 6.571, 22.988], [0.075, 10.414, 22.499], [1.817, 6.393, 20.957], [10.216, 1.144, 18.638], [3.576, 10.409, 22.497], [0.079, 3.908, 24.085], [7.08, 2.434, 22.693], [1.826, 2.758, 24.509], [5.402, 6.504, 20.845], [9.714, 8.864, 14.877], [0.107, 6.627, 18.787], [8.792, 6.004, 20.873], [8.83, 8.009, 24.51], [8.543, 1.223, 20.884], [5.328, 10.45, 24.454], [7.151, 9.994, 20.424], [0.08, 7.69, 22.693], [3.437, 10.369, 18.26], [8.799, 9.031, 19.952], [8.826, 10.45, 24.458], [4.265, 6.379, 17.142], [8.83, 1.322, 22.983], [3.579, 9.157, 24.082], [0.188, 5.327, 20.36], [1.828, 8.011, 24.512], [1.919, 8.957, 20.366], [5.431, 9.284, 19.714], [7.08, 10.407, 22.498], [3.578, 7.684, 22.696], [5.955, 10.358, 15.29], [5.104, 4.721, 17.909], [3.523, 2.606, 18.887], [3.48, 10.071, 20.305], [0.078, 2.442, 22.69], [0.225, 8.544, 19.45], [10.22, 7.15, 15.87], [7.08, 7.684, 22.694], [8.826, 5.2, 24.455], [1.901, 0.005, 16.687], [2.558, 4.512, 17.018], [5.393, 2.088, 17.341], [5.329, 2.758, 24.507], [3.575, 5.157, 22.502], [0.898, 5.562, 16.365], [7.135, 0.782, 18.782], [7.076, 5.158, 22.499], [3.578, 2.435, 22.694], [5.326, 5.199, 24.457], [3.577, 3.906, 24.085], [8.83, 2.758, 24.511], [1.826, 1.323, 22.98], [2.096, 1.152, 20.715], [5.329, 8.009, 24.508], [7.079, 3.906, 24.083], [1.828, 5.201, 24.464], [7.107, 5.94, 15.782], [1.37, 5.022, 14.572], [0.746, 9.334, 17.805], [1.708, 1.99, 17.338], [7.727, 1.811, 12.555], [5.448, 7.988, 16.959], [5.341, 4.691, 13.081], [5.408, 10.026, 17.496], [4.044, 0.239, 13.917], [6.337, 8.136, 14.811], [6.696, 3.942, 16.717], [5.313, 1.996, 13.654], [3.345, 1.414, 15.671], [3.563, 2.847, 16.915], [8.55, 10.489, 14.523], [8.299, 8.036, 13.398], [8.76, 1.994, 19.26], [8.446, 6.574, 16.901], [5.272, 4.049, 20.539], [7.2, 1.18, 14.332], [3.073, 3.296, 13.503], [7.629, 2.473, 15.502], [8.13, 8.4, 16.196], [3.492, 6.712, 18.862]]}, "structure_after_r2SCAN": {"cell_angstrom": [10.5, 10.5, 30.0], "elements": "Si O Si Si Si O O O O Si O O Si O O O O O Si O O Si O O Si Si O Si O Si O O O O Si O O Si O Si O O O Si Si O Si Si Si O Si O O O Si O O O O O O O O Si O O O O O Si O O O Hf Hf Hf Hf Hf Hf O Hf O Hf O O O O O Hf Hf O O O O Hf O O O Hf O O O O O Hf O O O O Hf Hf Hf Hf O O O O O O O O Hf O Hf O O O Hf O O O O Hf O O O O Hf O Hf O O Hf O O O O O O O O Lu Lu Lu Lu O O Nb O O Nb Nb O Nb O O O O", "tags": "111101100011101111100011001001100010010001111001001111000110010000110111121221211111212122211222211112121211212212112211112112211122112222221222111111111111111111111111", "positions_angstrom": [[9.066, 8.797, 12.017], [10.621, 9.136, 12.552], [5.448, 8.744, 11.347], [2.149, 7.086, 9.758], [8.864, 7.868, 6.647], [8.206, 10.084, 11.591], [1.234, 5.766, 10.101], [5.533, 2.681, 6.985], [7.373, 4.471, 6.345], [2.384, 2.802, 9.2], [2.629, 10.252, 12.591], [9.43, 4.352, 10.568], [4.847, 3.618, 13.85], [10.433, 10.126, 8.875], [4.429, 9.728, 10.528], [8.723, 1.431, 9.974], [9.125, 7.848, 10.7], [3.442, 1.764, 10.01], [7.868, 7.517, 9.695], [9.747, 3.645, 5.696], [7.304, 3.575, 8.789], [9.928, 2.061, 6.076], [5.109, 4.03, 15.401], [2.093, 8.075, 11.048], [4.35, 5.27, 9.104], [6.373, 3.944, 7.495], [4.961, 7.282, 11.828], [0.784, 9.171, 7.863], [3.167, 4.187, 8.985], [2.148, 4.675, 13.242], [0.9, 4.275, 12.302], [6.188, 0.344, 5.966], [8.029, 0.079, 7.811], [1.421, 7.861, 8.549], [0.54, 4.43, 10.74], [2.064, 2.247, 7.737], [4.922, 0.519, 8.318], [4.652, 5.72, 11.933], [10.311, 8.581, 6.726], [8.949, 4.845, 6.477], [3.718, 6.763, 9.184], [0.857, 10.347, 15.375], [9.632, 5.172, 16.728], [8.452, 4.628, 9.321], [4.697, 0.706, 9.891], [1.906, 10.106, 7.18], [2.13, 1.106, 6.604], [7.667, 1.048, 11.13], [5.07, 1.144, 6.818], [5.334, 5.141, 7.836], [3.164, 7.986, 14.914], [2.621, 7.253, 16.263], [6.122, 1.139, 10.597], [7.596, 5.933, 9.76], [7.746, 10.481, 6.205], [3.649, 1.097, 6.02], [9.071, 6.394, 5.972], [5.034, 4.993, 10.537], [3.075, 5.662, 12.323], [9.815, 1.931, 7.705], [0.899, 1.515, 5.605], [4.566, 7.21, 14.687], [9.45, 4.824, 8.034], [9.256, 0.728, 8.644], [8.181, 7.773, 8.132], [7.981, 8.925, 5.766], [2.05, 7.976, 13.729], [5.717, 9.457, 12.798], [8.751, 1.072, 5.488], [1.798, 8.923, 12.396], [6.622, 8.38, 10.257], [1.067, 3.066, 10.038], [7.865, 6.588, 18.423], [7.558, 9.379, 23.952], [4.033, 5.661, 20.212], [9.308, 6.795, 22.853], [5.806, 1.543, 22.85], [5.917, 2.711, 19.276], [5.806, 6.792, 22.854], [2.401, 4.35, 20.004], [7.382, 5.608, 20.15], [3.484, 9.531, 15.354], [1.892, 2.555, 19.265], [10.502, 3.6, 19.6], [2.305, 10.674, 24.321], [7.806, 3.702, 18.851], [0.561, 5.386, 22.374], [5.763, 1.335, 20.686], [0.557, 9.382, 23.952], [2.306, 6.793, 22.857], [0.553, 10.636, 22.368], [2.198, 6.669, 20.792], [10.656, 1.341, 18.445], [4.055, 10.631, 22.366], [0.557, 4.129, 23.954], [7.558, 2.656, 22.562], [2.304, 2.98, 24.378], [5.854, 6.738, 20.724], [9.971, 9.125, 14.821], [0.672, 6.645, 18.586], [9.276, 6.223, 20.728], [9.308, 8.23, 24.38], [9.033, 1.437, 20.741], [5.806, 10.672, 24.323], [7.747, 10.171, 20.301], [0.558, 7.912, 22.562], [3.93, 10.593, 18.178], [9.402, 9.188, 19.9], [9.305, 10.672, 24.327], [4.572, 6.548, 16.987], [9.308, 1.544, 22.852], [4.057, 9.379, 23.951], [0.636, 5.449, 20.256], [2.306, 8.233, 24.381], [2.492, 9.186, 20.371], [5.998, 9.51, 19.606], [7.559, 10.629, 22.367], [4.056, 7.905, 22.565], [6.244, 10.553, 15.147], [5.488, 4.939, 17.779], [3.96, 2.847, 18.794], [4.025, 10.298, 20.21], [0.556, 2.664, 22.56], [0.851, 8.552, 19.494], [10.456, 7.409, 15.862], [7.558, 7.906, 22.563], [9.304, 5.422, 24.324], [2.277, 0.197, 16.686], [2.897, 4.713, 16.914], [5.828, 2.314, 17.242], [5.807, 2.98, 24.377], [4.053, 5.379, 22.371], [1.132, 5.812, 16.45], [7.66, 0.946, 18.622], [7.554, 5.38, 22.369], [4.056, 2.656, 22.563], [5.805, 5.421, 24.326], [4.055, 4.128, 23.954], [9.308, 2.98, 24.38], [2.304, 1.545, 22.849], [2.569, 1.355, 20.615], [5.807, 8.231, 24.377], [7.557, 4.128, 23.952], [2.306, 5.423, 24.333], [7.316, 6.218, 15.668], [1.516, 5.233, 14.598], [1.321, 9.446, 17.908], [2.138, 2.194, 17.29], [7.829, 1.972, 12.431], [5.712, 8.207, 16.812], [5.486, 4.85, 13.012], [5.894, 10.223, 17.416], [4.24, 0.401, 13.812], [6.537, 8.311, 14.691], [7.132, 4.182, 16.612], [5.495, 2.171, 13.548], [3.72, 1.581, 15.622], [3.951, 3.053, 16.83], [8.856, 10.756, 14.363], [8.475, 8.183, 13.395], [9.21, 2.169, 19.077], [8.673, 6.875, 16.768], [5.713, 4.3, 20.399], [7.439, 1.385, 14.234], [3.232, 3.472, 13.568], [7.932, 2.721, 15.326], [8.358, 8.712, 16.103], [3.876, 6.919, 18.73]]}, "run_times": ["melt and quench of 2 cells with the learned potential PET-MAD, 64 runs (168 atoms): 2,389 to 7,216 s each on 4 vCPUs (AMD EPYC, Intel Xeon).", "r²SCAN relaxation, 128 runs (168 atoms): 129 to 948 s each on 16 vCPUs (AMD EPYC, Intel Xeon).", "HSE06 single point, 4 runs (168 atoms): 418 to 875 s each on 16 vCPUs (AMD EPYC, Intel Xeon)."]}